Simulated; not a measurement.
{"material": "amorphous Si₄₀C₃₅N₂₅ at 2.489 g/cm³", "family": "covalent amorphous films", "design": {"base": "Si", "second": "N", "second_percent": 25, "third": "C", "third_percent": 35, "fourth": null, "fourth_percent": 0, "packing": 87}, "nominal_atomic_percent": {"C": 35.0, "N": 25.0, "Si": 40.0}, "method": "Learned potentials (NEPs) cooled 6 melts of about 100 atoms (starting temperature 3600 to 4300 K) at 8.3 to 32 K/ps, at the design's density. Of several coolings of each, the amorphous one of lowest energy was annealed by the learned potential PET-MAD. The amorphous ones were 6 from NEP89. r²SCAN+rVV10 then relaxed each glass's atoms at 0 K. Springs hindered gas molecules from forming while it was hot, and where there is Si they also hinder any O from bonding to C or H. The density is an input. So fast a quench leaves far more dangling bonds than a real film has, and the composition may really crystallise or unmix. VASP then calculated the cells in r²SCAN+rVV10 at one k-point, without spin. A cell counts as relaxed if no force is over 0.15 eV/Å. A learned potential proposes how the ions follow a strain or a field, and directions in which it slides are pinned. That can leave one cell's modulus a fifth too high. The moduli are Voigt's averages, an upper bound. Neighbours are counted within 0.4 Å of the sum of their covalent radii but not across four-membered rings, and their means are over the atoms other than hydrogen. The mean bond length averages each kind of bond's median, and leaves out bonds to hydrogen. The formation energy is from the elements' crystals and molecules, whose runs had their own cutoff and k-meshes, with no correction. The electrons' responses are plain r²SCAN's. The spectrum is of independent electrons on a finer mesh, with the empty bands raised by HSE06's shift. The index is at 633 nm, from ε∞ in a finite field, with that spectrum's dispersion. A defect's absorption can pull a cell's index below √ε∞.", "check_against_measurements": {"summary": "Against measurements on deposited films, at their measured densities, this method's mean error, and its root-mean-square error in a change, were: Young's modulus 15% high and 31% (9 cases, and 4 with no value); index 31% high and 76% (10 cases, and 7 with no value); dielectric constant κ 4% low and 23% (13 cases, and 1 with no value). Over amorphous materials of all sorts, they were 1% high and 2% for 50 bond lengths, and 1% high and 13% for 53 coordination numbers. The index did no better than predicting no change. No formation energy or thermal conductivity was compared.", "properties": {"Young's modulus": {"bar": "missed, with an error in a change of 31%, against a bar of 22% and 143% for predicting no change", "least_change_taken_as_resolved": "37%"}, "dielectric constant κ": {"bar": "missed, with an error in a change of 23%, against a bar of 15% and 40% for predicting no change", "least_change_taken_as_resolved": "27%"}, "mean bond length": {"bar": "missed, with an error in a change of 2.7% among films, against a bar of 2% and 22% for predicting no change", "least_change_taken_as_resolved": "4%"}, "mean coordination number": {"bar": "missed, with an error in a change of 13% (15% among films), against a bar of 10% and 69% for predicting no change", "least_change_taken_as_resolved": "17%"}}, "failed": {"refractive index": "an error in a change of 76%, against a bar of 3.5% and 18% for predicting no change"}}, "density_g_per_cm3": {"mean": 2.489, "standard_error": 0.0, "cells": 6}, "youngs_modulus_gpa": {"mean": 203.581, "standard_error": 3.158, "cells": 6}, "mean_coordination": {"mean": 3.443, "standard_error": 0.016, "cells": 6}, "mean_bond_length_angstrom": {"mean": 1.803, "standard_error": 0.002, "cells": 6}, "formation_energy_ev_per_atom": {"mean": -0.133, "standard_error": 0.017, "cells": 6}, "pressure_gpa": {"mean": -7.012, "standard_error": 0.617, "cells": 6}, "reuss_lower_bound_on_youngs_modulus_gpa": 197.904, "neighbours": {"C": {"C": {"number": 1.048, "median_distance_angstrom": 1.397}, "N": {"number": 0.033, "median_distance_angstrom": 1.489}, "Si": {"number": 2.124, "median_distance_angstrom": 1.905}}, "N": {"C": {"number": 0.047, "median_distance_angstrom": 1.489}, "Si": {"number": 2.94, "median_distance_angstrom": 1.765}}, "Si": {"C": {"number": 1.858, "median_distance_angstrom": 1.905}, "N": {"number": 1.838, "median_distance_angstrom": 1.765}, "Si": {"number": 0.242, "median_distance_angstrom": 2.433}}}, "notes_on_the_results": {"remarks": ["Cell 1 gave no response to a field. Its ε∞ was very uneven or far too large, as a level in the gap can make it, and is left out.", "Cell 2 gave no response to a field. Its ε∞ was very uneven or far too large, as a level in the gap can make it, and is left out.", "Cell 4 gave no response to a field. Its ε∞ was very uneven or far too large, as a level in the gap can make it, and is left out.", "HSE06's highest filled and lowest empty levels at Γ, which may be a defect's, lie 1.46, 0.76, 1.26, 1.07 eV apart in the cells. It puts the six levels on each side of the gap 0.65 eV further apart, on average, than r²SCAN does."]}, "run_times": ["melt and quenches on learned NEPs in LAMMPS, and an anneal on PET-MAD-S 1.6, 6 runs (97 to 103 atoms): 5,422 to 5,824 s each on 4 vCPUs (AMD EPYC).", "r²SCAN+rVV10 relaxation in VASP, 6 runs (97 to 103 atoms): 426 to 1,822 s each on 16 vCPUs (AMD EPYC).", "r²SCAN response to a field in VASP, 4 runs (97 to 103 atoms): 1,480 to 3,195 s each on 16 vCPUs (AMD EPYC).", "r²SCAN+rVV10 force constants in VASP, 4 runs (97 to 103 atoms): 684 to 1,531 s each on 16 vCPUs (AMD EPYC).", "r²SCAN+rVV10 elastic constants in VASP, 6 runs (97 to 103 atoms): 745 to 1,542 s each on 16 vCPUs (AMD EPYC).", "HSE06 levels in VASP, 4 runs (97 to 103 atoms): 94 to 110 s each on 16 vCPUs (AMD EPYC).", "r²SCAN optical spectrum in VASP, 4 runs (97 to 103 atoms): 305 to 477 s each on 16 vCPUs (AMD EPYC).", "r²SCAN response to a field in VASP (again, by damped steps, as the Born charges had missed their sum rule), with no result: 17,952 s on 16 vCPUs (AMD EPYC).", "r²SCAN response to a field in VASP (again, by damped steps, as the Born charges had missed their sum rule) (103 atoms): 9,329 s on 16 vCPUs (AMD EPYC)."]}